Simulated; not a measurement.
{"formula": "Ca4AsTe2Br", "space_group": "P2/m", "property": "effective masses", "method": {"name": "r²SCAN+rVV10 without spin–orbit coupling or phonons, as the bare bands' conductivity masses, averaged over each edge's carriers at 300 K", "program": "The DFT code and BoltzTraP2 26.3.1", "known_error": "In our tests against HSE06 with spin–orbit coupling, r²SCAN's mean masses were 8% off for the electrons of 12 semiconductors and 13% off for the holes of nine, which were mostly too light."}, "notes": ["A carrier's mass is the harmonic mean over directions.", "The distance to the next band is the least at one k-point, among the states within 0.1 eV of the edge.", "Spin–orbit coupling on its heavy atoms can change the masses markedly.", "The remaining notes are on the crystal's structure and ground state.", "Without spin–orbit coupling, a narrow gap in r²SCAN+rVV10 of a compound of Sb, Te, Hg or Tl can be too wide as well as too narrow.", "With spin–orbit coupling a gap in r²SCAN+rVV10 is usually too narrow, so it needn't be nearer the real one than the gap without."], "structure": {"cell": {"a": 7.544, "b": 4.391, "c": 7.556, "beta": 108.84}, "sites": [["Ca", "2m", 0.2304, 0, 0.7558], ["Ca", "2n", 0.2278, 0.5, 0.2301], ["As", "1a", 0, 0, 0], ["Te", "1f", 0, 0.5, 0.5], ["Te", "1g", 0.5, 0, 0.5], ["Br", "1e", 0.5, 0.5, 0]], "relaxed_in": "r²SCAN+rVV10", "starting_structure": "a calculated one from the Alexandria database"}, "values": {"electron_mass_mₑ": 0.41, "electron_masses_by_direction_mₑ": {"along b": 0.3, "along [101]": 0.31, "along [10−1]": 1.5}, "electron_density_of_states_mass_mₑ": 0.53, "effective_density_of_conduction_states_at_300_K_per_cm3": 9.6e+18, "conduction_bottom_at": "Γ", "distance_to_the_next_conduction_band_eV": 0.01, "hole_mass_mₑ": 0.58, "hole_masses_by_direction_mₑ": {"along b": 0.37, "at 4° from [101]": 0.57, "at 4° from [10−1]": 1.3}, "hole_density_of_states_mass_mₑ": 0.82, "effective_density_of_valence_states_at_300_K_per_cm3": 1.9e+19, "valence_top_at": "Γ", "distance_to_the_next_valence_band_eV": 0.0}, "ground_state": {"method": "r²SCAN+rVV10", "program": "dft", "energy_above_hull_meV_per_atom": 39, "magnetic_order": "none"}, "run_times": {"this_property": ["r²SCAN+rVV10 single point with band energies, 5 runs (8 atoms, 48 k-points): from 12 s to 18 s (both of those: bands at 320 k-points) on 16 vCPUs (Intel Xeon), summing to 71 s.", "r²SCAN+rVV10 single point with band energies (8 atoms, 48 k-points, bands at 28 k-points): 19 s on 4 vCPUs (Intel Xeon).", "BoltzTraP2, band interpolation and Boltzmann transport (8 atoms, 5 bands, 604 irreducible k-points): 29 s on 4 vCPUs (AMD EPYC).", "Together these used 22 vCPU-minutes."]}}